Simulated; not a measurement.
{"formula": "Pb2CoWO6", "space_group": "C2/m", "property": "band gap and magnetic moments under pressure", "method": {"name": "r²SCAN+U (U = 2.3 eV on Co and 3 eV on W), from cells of slightly less and more volume with the shape and atoms relaxed, at 0 K", "program": "dft", "known_error": "In our tests of r²SCAN on nine mostly stiff crystals without moments, the gap's dE/d ln V was on average 1.0 eV from the measured one and its dE/dP 7 meV per GPa, though a soft crystal's error per GPa can be many times that, and those tests say nothing of a magnet's slopes."}, "notes": ["The slopes leave out spin–orbit coupling, which can change them.", "The remaining notes are on the crystal's structure and ground state.", "In our tests on oxides, the gap in r²SCAN with a U missed measured ones by 0.5 eV on average, and was about as often too wide as too narrow.", "r²SCAN+U can choose the wrong magnetic order, or give one to a crystal that really has none."], "values": {"gap_slope_with_pressure_meV_per_GPa": -23.1, "gap_slope_with_log_volume_eV": 3.44, "least_direct_gap_slope_with_log_volume_eV": 3.35, "log_moment_slope_with_log_volume": 0.0, "hydrostatic_bulk_modulus_GPa": 149}, "structure": {"cell": {"a": 9.746, "b": 5.647, "c": 5.71, "beta": 125.49}, "sites": [["Pb", "4i", 0.25, 0, 0.7391], ["Co", "2a", 0, 0, 0], ["W", "2d", 0, 0.5, 0.5], ["O", "4i", 0.2623, 0, 0.2042], ["O", "8j", 0.034, 0.2596, 0.2976]], "relaxed_in": "r²SCAN+U (U = 2.3 eV on Co and 3 eV on W)", "starting_structure": "a calculated one from the Materials Project"}, "ground_state": {"method": "r²SCAN+U", "program": "dft", "energy_above_hull_meV_per_atom": 19, "band_gap_eV": 2.32, "band_gap_with_spin_orbit_eV": 2.29, "magnetic_order": "antiferromagnetic"}, "notes_on_the_results": {"notes": ["With 2% less and more volume (steps of 0.02 in ln V), and the shape and atoms relaxed, in the same magnetic order, the pressure changes by +3.14 and −2.83 GPa, which is a bulk modulus of 149 GPa. Each 1% of volume changes a by 0.29%, b by 0.37% and c by 0.31%, and the angles too.", "The r²SCAN+U gap changes by −70 meV when squeezed and by +67 meV when stretched, so dE/d ln V is 3.44 eV and dE/dP is −23.1 meV per GPa.", "The least direct gap changes by −67 meV when squeezed and by +66 meV when stretched, so its dE/d ln V is 3.35 eV and its dE/dP is −22.5 meV per GPa.", "The integral of the spin density's size, which is 0.30 μB per atom, changes by −0.01% when squeezed and by 0.00% when stretched, so d ln m/d ln V is 0.00."]}, "run_times": {"this_property": ["r²SCAN+U relaxation in a fixed cell, 7 runs (20 atoms, 192 k-points, spin-polarised): from 45 s (2 steps) to 99 s (4 steps) on 16 vCPUs (AMD EPYC), summing to 8.2 min.", "r²SCAN+U single point with band energies, 3 runs (20 atoms, 192 k-points, spin-polarised): from 31 s (bands at 51 k-points) to 43 s (bands at 59 k-points) on 16 vCPUs (AMD EPYC), summing to 1.9 min.", "Together these used 2.7 vCPU-hours."]}}